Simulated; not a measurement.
{"formula": "CdZn2Te3", "space_group": "Cc", "property": "point defect", "of": {"defect": "N on Te's site", "site": ["Te", "4a", 0.1092, 0.4183, 0.3699]}, "method": {"name": "HSE06 supercell at one k-point, with the atoms held where r²SCAN+rVV10 left them after a search in PBEsol, and corrected for its size", "program": "VASP 6.6.1, with our DFT code for the band gap and the permittivities, and pydefect 0.10.1 for the correction"}, "notes": ["Only the nearest neighbours are listed, so longer bonds may be left out.", "A shallow level's depth isn't the hybrid's own, since the model takes its mass and permittivity from the study in r²SCAN.", "The remaining notes are on the crystal's structure and ground state.", "The gap in r²SCAN+rVV10 is typically 20 to 30% too narrow, by our tests.", "With spin–orbit coupling a gap in r²SCAN+rVV10 is usually too narrow, so it needn't be nearer the real one than the gap without."], "caution": "Some of these results are doubtful; see the notes after them.", "structure": {"cell": {"a": 7.614, "b": 13.23, "c": 7.596, "beta": 109.18}, "sites": [["Cd", "4a", 0, 0.086, 0], ["Zn", "4a", 0.0006, 0.4169, 0.0019], ["Zn", "4a", 0.0008, 0.2542, 0.5026], ["Te", "4a", 0.1092, 0.4183, 0.3699], ["Te", "4a", 0.133, 0.2598, 0.8716], ["Te", "4a", 0.1357, 0.0927, 0.3904]], "relaxed_in": "r²SCAN+rVV10", "starting_structure": "a calculated one from the Alexandria database"}, "values": {"host_band_gap_eV": 2.01, "stable_charges": [0, -1], "transition_levels": [{"charges": "0/-1", "above_valence_band_eV": 0.06, "below_conduction_band_eV": 1.96, "kind": "shallow acceptor"}]}, "ground_state": {"method": "r²SCAN+rVV10", "program": "our DFT code", "energy_above_hull_meV_per_atom": 5, "magnetic_order": "none"}, "notes_on_the_results": {"notes": ["Charges from +1 to −1 were calculated, in a supercell of 48 atoms whose images lie 11.6 Å apart. There, at one mean-value k-point, away from Γ, VASP relaxed twelve defect structures with PBEsol, and then, with r²SCAN+rVV10, the best at each charge that the defect held. A relaxation stops, often at its first step in the second functional, once it is predicted to gain under 4 meV more in the first or 8 meV in the second, and that gain is counted. One that runs out of steps may have up to 50 meV left. The size correction (after Kumagai and Oba) uses a static permittivity of 10.4 to 10.5 by axis. Of three sites it is on the one that is lowest at a charge of −1, by 0.00 and 0.01 eV in PBEsol. Its other charges were started only there, and on another site its levels may differ.", "VASP then ran HSE06 on two of the defect's structures and on the perfect cell, with the atoms held. Those are the states that were stable in r²SCAN or might become so, and the hybrid hasn't tested any other charge. The valence-band top is the perfect cell's highest level, moved by r²SCAN's step from its k-point to the true top, and the gap of 2.0 eV is HSE06's by our DFT code. These values leave out spin–orbit coupling, which narrows the ground state's gap by 0.27 eV.", "As the Fermi level rises through the gap, the defect's charge goes from 0 to −1. (0/−1) is shallow: no deeper state of its hole was found, and a hydrogen-like model with a calculated band mass of 0.45 free-electron masses binds it by roughly 0.056 eV. No positive state was found to be stable in the gap.", "Counting from the valence-band top, the study from r²SCAN+rVV10's energies, in the same gap, has (0/−1) shallow, about 0.056 eV from the valence-band top by a hydrogen-like model.", "At a charge of −1, it has 3 Zn at 1.98 Å and 1 Cd at 2.24 Å, where Te had 3 Zn at 2.64 Å and 1 Cd at 2.81 Å.", "In HSE06 some of the charge is in a band at a charge of 0, so that state is left out.", "These further numbers aren't settled. A state at a charge of 0 isn't counted, since some of the charge is in a band. If it is counted, then by HSE06's own states, at 0 and −1, (0/−1) lies 0.15 eV above the valence-band top. The energy of so spread a hole depends on the cell. At its one k-point, the perfect crystal's highest filled level lies 0.08 eV below the valence-band top, and the hole gains up to 0.09 eV by exchange with itself."], "on_the_method": {"known_error": "Only two deep acceptors' levels were checked, which were 0.06 and 0.13 eV deeper than measured."}}, "run_times": {"this_property": ["Our DFT code, r²SCAN single point, 2 runs (12 atoms): 14 s (3×3×3 k-mesh) and 1.9 min (5×5×5 k-mesh) on 4 vCPUs.", "Our DFT code, r²SCAN single point with band energies (12 atoms, 3×3×3 k-mesh, bands at 72 k-points): 14 s on 16 vCPUs (AMD EPYC).", "Our DFT code, r²SCAN single point with band energies (12 atoms, 3×3×3 k-mesh, bands at 5 k-points): 17 s on 4 vCPUs (Intel Xeon Platinum 8488C).", "Our DFT code, HSE06 single point (12 atoms, 3×3×3 k-mesh): 80 s on 16 vCPUs (Intel Xeon).", "Our DFT code, r²SCAN single point with band energies (12 atoms, 4×4×4 k-mesh, bands at 4 k-points): 27 s on 4 vCPUs (Intel Xeon Platinum 8488C).", "Our DFT code, r²SCAN DFPT Γ-point phonons, permittivity and Born charges with their ground state (12 atoms, 36 k-points, 135-point k-mesh for the density and further k-points of its own for the field's response): 2.5 min on 16 vCPUs (AMD EPYC).", "pydefect, finite-size charge corrections, 12 runs: 2 to 3 s each on 4 vCPUs (AMD EPYC), summing to 26 s.", "Its runs, timed or not, include those on the perfect crystal, and the semilocal search for the defect's structures."]}}